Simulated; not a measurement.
{"series": "Ions by the loss of Cl from LaCl3L (L neutral), in the gas", "what_changes": "the ligand L", "about": "These values are gathered from the members' own records, and the series may have further members that aren't given here. A pair of members is compared in the methods that have both. The methods disagree on it if two put it in opposite orders, each by more than any stated margin, and it's otherwise too close to tell if one is within that margin. Signs are counted likewise. A percentage is null where the mean size is within the margin. Agreement between methods doesn't show that they're right.", "quantities": [{"quantity": "the threshold at 0 K of dissociative attachment, with the electron on what is lost, in eV"}, {"quantity": "the threshold at 0 K of dissociative ionisation, in eV", "methods_and_checks": ["A threshold is the least energy that an electron has to bring for the parts at rest, with no barrier or resonance calculated, and a negative one means that the step gives out energy. Single points in PySCF, in a triple-zeta basis with diffuse functions (quadruple zeta for CCSD(T)), on ωB97X-D3(BJ) structures, with a shared spin–orbit shift and, unless the value is vertical, zero-point energy. A member may never have been made. Each ion has the lowest form that any start reached. Other isomers weren't searched for, and may lie lower. The check that follows covers only the members that are marked as within it. On 16 measured thresholds of dissociative ionisation (of halomethanes, three hydrides and three carbonyls), ωB97M-V is off by a mean of 0.25 eV (2.1%), which passes the limit of 3% that was set beforehand, as do its trends."], "members": [{"member": "e⁻ + LaCl3(C2H4) → LaCl2(C2H4)⁺ + Cl + 2 e⁻ (L = C2H4, ethylene)", "ωB97M-V": 10.92, "PBE0-D3(BJ)": 10.84, "r²SCAN-D4": 10.86, "B2GP-PLYP-D3(BJ)": 10.94, "CCSD(T)": 10.9}, {"member": "e⁻ + LaCl3(CO) → LaCl2(CO)⁺ + Cl + 2 e⁻ (L = CO, carbonyl)", "ωB97M-V": 11.19, "PBE0-D3(BJ)": 11.11, "r²SCAN-D4": 11.15, "B2GP-PLYP-D3(BJ)": 11.15, "CCSD(T)": 11.15}, {"member": "e⁻ + LaCl3(PH3) → LaCl2(PH3)⁺ + Cl + 2 e⁻ (L = PH3, phosphine)", "ωB97M-V": 10.8, "PBE0-D3(BJ)": 10.71, "r²SCAN-D4": 10.73, "B2GP-PLYP-D3(BJ)": 10.8, "CCSD(T)": 10.76}, {"member": "e⁻ + LaCl3(PMe3) → LaCl2(PMe3)⁺ + Cl + 2 e⁻ (L = PMe3, trimethylphosphine)", "ωB97M-V": 10.56, "PBE0-D3(BJ)": 10.45, "r²SCAN-D4": 10.48, "B2GP-PLYP-D3(BJ)": 10.57}, {"member": "e⁻ + LaCl3(AsH3) → LaCl2(AsH3)⁺ + Cl + 2 e⁻ (L = AsH3, arsine)", "ωB97M-V": 10.83, "PBE0-D3(BJ)": 10.74, "r²SCAN-D4": 10.77, "B2GP-PLYP-D3(BJ)": 10.83, "CCSD(T)": 10.78}, {"member": "e⁻ + LaCl3(NH3) → LaCl2(NH3)⁺ + Cl + 2 e⁻ (L = NH3, ammine)", "ωB97M-V": 10.76, "PBE0-D3(BJ)": 10.68, "r²SCAN-D4": 10.7, "B2GP-PLYP-D3(BJ)": 10.78, "CCSD(T)": 10.73}, {"member": "e⁻ + LaCl3(NHMe2) → LaCl2(NHMe2)⁺ + Cl + 2 e⁻ (L = NHMe2, dimethylamine)", "ωB97M-V": 10.67, "PBE0-D3(BJ)": 10.59, "r²SCAN-D4": 10.6, "B2GP-PLYP-D3(BJ)": 10.69, "CCSD(T)": 10.65}, {"member": "e⁻ + LaCl3(NMe3) → LaCl2(NMe3)⁺ + Cl + 2 e⁻ (L = NMe3, trimethylamine)", "ωB97M-V": 10.63, "PBE0-D3(BJ)": 10.54, "r²SCAN-D4": 10.55, "B2GP-PLYP-D3(BJ)": 10.63}, {"member": "e⁻ + LaCl3(py) → LaCl2(py)⁺ (rearranged) + Cl + 2 e⁻ (L = py, pyridine)", "note": "So this value isn't comparable with an intact ion's.", "ωB97M-V": 10.44, "PBE0-D3(BJ)": 10.35, "r²SCAN-D4": 10.37, "B2GP-PLYP-D3(BJ)": 10.45}, {"member": "e⁻ + LaCl3(NCMe) → LaCl2(NCMe)⁺ + Cl + 2 e⁻ (L = NCMe, acetonitrile)", "ωB97M-V": 10.43, "PBE0-D3(BJ)": 10.35, "r²SCAN-D4": 10.37, "B2GP-PLYP-D3(BJ)": 10.47, "CCSD(T)": 10.43}, {"member": "e⁻ + LaCl3(OH2) → LaCl2(OH2)⁺ + Cl + 2 e⁻ (L = OH2, aqua)", "ωB97M-V": 10.81, "PBE0-D3(BJ)": 10.74, "r²SCAN-D4": 10.76, "B2GP-PLYP-D3(BJ)": 10.83, "CCSD(T)": 10.78}, {"member": "e⁻ + LaCl3(OMe2) → LaCl2(OMe2)⁺ + Cl + 2 e⁻ (L = OMe2, dimethyl ether)", "ωB97M-V": 10.62, "PBE0-D3(BJ)": 10.55, "r²SCAN-D4": 10.57, "B2GP-PLYP-D3(BJ)": 10.63, "CCSD(T)": 10.59}, {"member": "e⁻ + LaCl3(thf) → LaCl2(thf)⁺ + Cl + 2 e⁻ (L = thf, tetrahydrofuran)", "ωB97M-V": 10.51, "PBE0-D3(BJ)": 10.42, "r²SCAN-D4": 10.45, "B2GP-PLYP-D3(BJ)": 10.52}, {"member": "e⁻ + LaCl3(SMe2) → LaCl2(SMe2)⁺ + Cl + 2 e⁻ (L = SMe2, dimethyl sulfide)", "ωB97M-V": 10.65, "PBE0-D3(BJ)": 10.56, "r²SCAN-D4": 10.57, "B2GP-PLYP-D3(BJ)": 10.66, "CCSD(T)": 10.62}], "agreement": {"margin": 0.05, "all methods": {"on_each_member's_sign": {"agree": 14, "disagree": 0}, "on_each_pair's_order": {"agree": 76, "disagree": 0, "too_close_to_tell": 15}}, "PBE0-D3(BJ) against ωB97M-V": {"on_each_member's_sign": {"agree": 14, "disagree": 0}, "on_each_pair's_order": {"agree": 78, "disagree": 0, "too_close_to_tell": 13}, "mean_difference": -0.085, "mean_absolute_difference_as_percent_of_the_mean_size": 0.8}, "r²SCAN-D4 against ωB97M-V": {"on_each_member's_sign": {"agree": 14, "disagree": 0}, "on_each_pair's_order": {"agree": 78, "disagree": 0, "too_close_to_tell": 13}, "mean_difference": -0.0636, "mean_absolute_difference_as_percent_of_the_mean_size": 0.6, "mean_absolute_difference_in_changes_between_members_as_percent_of_their_mean_size": 6.0}, "B2GP-PLYP-D3(BJ) against ωB97M-V": {"on_each_member's_sign": {"agree": 14, "disagree": 0}, "on_each_pair's_order": {"agree": 76, "disagree": 0, "too_close_to_tell": 15}, "mean_difference": 0.00929, "mean_absolute_difference_as_percent_of_the_mean_size": 0.1, "mean_absolute_difference_in_changes_between_members_as_percent_of_their_mean_size": 7.7}, "CCSD(T) against ωB97M-V": {"on_each_member's_sign": {"agree": 10, "disagree": 0}, "on_each_pair's_order": {"agree": 36, "disagree": 0, "too_close_to_tell": 9}, "mean_difference": -0.029, "mean_absolute_difference_as_percent_of_the_mean_size": 0.3, "mean_absolute_difference_in_changes_between_members_as_percent_of_their_mean_size": 6.7}}}, {"quantity": "the threshold at 0 K of dissociative attachment, with the electron on what remains, in eV"}]}